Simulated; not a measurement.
{"material": "amorphous Si₇₆La₂₄ oxynitride with 48% N", "nominal_atomic_percent": {"La": 9.54, "N": 28.92, "O": 31.33, "Si": 30.21}, "how_its_cells_were_made": "The learned potential PET-MAD-S 1.6 cooled 6 melts of about 102 atoms (starting temperature 3800 to 4300 K) at 83 to 94 K/ps, with its pressure corrected to DFT's, to 45% of their starting temperature, and then to 300 K in a few ps. VASP, in r²SCAN+rVV10 without spin, then relaxed each glass's atoms and volume at 0 K. Springs kept the hot anions from pairing. So fast a quench leaves more disorder than a real glass has, and the composition may really crystallise or unmix.", "cells": 6, "density": {"method": "The volume that VASP's r²SCAN+rVV10 gave after the learned potential's quench.", "known_error": "It was 4% from the measured density (root mean square) in 45 oxide glasses and dense films.", "g_per_cm3": 3.81}, "thermal_conductivity": {"method": "Calculated by the harmonic theory of Allen and Feldman, in r²SCAN+rVV10 without spin, by our plane-wave PAW DFT code. That relaxed each cell's atoms again at its volume, to 0.003 eV/Å, and found its force constants by perturbation theory, at 500 eV and Γ. They were interpolated to 4×4×4 wavevectors, with the long-ranged forces of the Born charges. A mode's diffusivity sums its couplings to the others by the heat flux, and we gave that sum's delta function a Gaussian's standard deviation of 1.4 to 1.5 meV, which is four spacings of the lower half of the modes. The modes have Bose–Einstein statistics, and the structure is frozen at every temperature. Anharmonicity, the long free paths of sound waves, any electrons' heat and a film's interfaces are left out.", "known_error": "It usually reads low, and it failed its check on films. For about 55 bulk oxide glasses at room temperature, it gave a median 0.8 of the measured value, and 0.65 to 1.1 for eight in ten. About a quarter of those were measured as diffusivities, which we multiplied by our own heat capacities. For 19 oxide and nitride films the median was 0.8 too, but that range was 0.5 to 1.6, and it predicted the changes between one laboratory's films no better than assuming none. In–Zn and In–Ga–Zn oxides read 0.45 to 0.75, and no oxide of Hf or Zr could be checked. Other temperatures are nearly unchecked, and the cold values can be much lower still, as Si₃N₄'s was at 100 K.", "numerical_tests": "In tests on three to fourteen oxide cells each, other k-points, a higher cutoff or HSE06 moved the value at 300 K by under 2%. Twice the atoms moved Al₂O₃'s by 2%, and SiO₂'s by −1 ± 8%. VASP's force constants, with our own sum, agreed within 3% in two cells.", "at_300_k_w_per_m_k": 0.77, "its_standard_error_over_the_cells": 0.01, "by_cell_at_300_k_w_per_m_k": {"1": 0.811, "2": 0.79, "3": 0.8, "4": 0.722, "5": 0.751, "6": 0.748}, "thermal_diffusivity_at_300_k_mm2_per_s": 0.4, "by_temperature_w_per_m_k": {"100 K": 0.343, "150 K": 0.499, "200 K": 0.617, "250 K": 0.704, "300 K": 0.77, "400 K": 0.86, "500 K": 0.915, "600 K": 0.951}}, "minimum_thermal_conductivity": {"method": "Cahill and Pohl's formula, for comparison, with the speeds of sound from Voigt's averages of VASP's r²SCAN+rVV10 elastic constants. For those a learned potential proposed how the ions follow a strain.", "known_error": "For about 75 oxides and nitrides, the value at 300 K was a median 1.0 times the measured one, and 0.7 to 1.6 for eight in ten. Such cells' Young's moduli average about a fifth under the measured ones, so the speeds are probably a tenth low.", "longitudinal_and_transverse_speeds_km_per_s": [6.19, 3.4], "at_300_k_w_per_m_k": 1.1, "at_high_temperature_w_per_m_k": 1.3}, "thermodynamics": {"method": "Our harmonic sums over the same r²SCAN+rVV10 modes of our DFT code, at constant volume.", "known_error": "They weren't checked against measurements. They leave out anharmonicity, expansion, the glass transition and the configurational entropy.", "heat_capacity_j_per_g_k": {"100 K": 0.182, "150 K": 0.284, "200 K": 0.372, "250 K": 0.445, "300 K": 0.506, "400 K": 0.596, "500 K": 0.655, "600 K": 0.694}, "vibrational_entropy_at_300_k_j_per_k_and_mole_of_atoms": 15.0, "zero_point_energy_mev_per_atom": 95.7}, "vibrations": {"method": "Our sums over the same harmonic r²SCAN+rVV10 modes and Allen–Feldman diffusivities of our DFT code, with the cells pooled. A participation ratio is 1 where all atoms share a mode's energy equally.", "known_error": "They weren't checked against measurements. In four cells of various glasses, VASP's wavenumbers agreed within about 5 cm⁻¹ (root mean square). So small a cell describes the lowest band poorly, and overstates a localised mode's participation ratio.", "columns": ["per cent of the modes", "their mean diffusivity in mm²/s", "per cent of the conductivity at 300 K", "their mean participation ratio at Γ", "per cent of the infrared intensity at Γ, by the Born charges of every cell"], "by_wavenumber_per_cm": {"0 to 100": [6.8, 0.585, 15.9, 0.12, 0.8], "100 to 200": [12.1, 0.48, 22.3, 0.31, 3.4], "200 to 300": [12.2, 0.452, 19.6, 0.44, 2.8], "300 to 400": [12.7, 0.415, 16.8, 0.44, 5.0], "400 to 500": [11.6, 0.382, 12.3, 0.43, 8.7], "500 to 600": [7.6, 0.283, 5.1, 0.37, 5.9], "600 to 700": [6.4, 0.2, 2.4, 0.28, 5.4], "700 to 800": [7.0, 0.178, 1.9, 0.25, 11.0], "800 to 900": [6.8, 0.181, 1.4, 0.19, 20.0], "900 to 1000": [7.5, 0.192, 1.3, 0.18, 20.0], "1000 to 1100": [5.8, 0.22, 0.9, 0.15, 10.7], "1100 to 1200": [2.8, 0.14, 0.2, 0.05, 4.9], "1200 to 1300": [0.5, 0.04, 0.0, 0.03, 1.0], "1300 to 1400": [0.1, 0.03, 0.0, 0.02, 0.4]}}, "dielectric_response": {"method": "Perturbation theory in r²SCAN+rVV10 by our DFT code, on a shifted 2×2×2 mesh, with the ions' part from the harmonic modes at Γ. One soft mode can dominate that part in a cell, so these are medians over every cell.", "known_error": "These weren't themselves checked against measurements. In 356 oxide cells both constants were a median 2% above those of a method in VASP, whose static constant erred by about 25% against measured oxides. That one was 1.6 to 1.8 times too high for five of nine films with much La or Zr, and only 0.4 to 0.6 of the four highest measured constants, those of Nb₂O₅, SrTa₂O₆, LaLuO₃ and a bismuth borate.", "electronic_dielectric_constant": 3.6, "static_dielectric_constant": 11.1, "mean_born_charges_e": {"La": 3.99, "N": -2.41, "O": -2.06, "Si": 3.18}}, "run_times": ["r²SCAN+rVV10 relaxation, perturbation theory with a field and Allen–Feldman sums in our DFT code, 6 runs (98 to 103 atoms): 446 to 538 s each on 16 vCPUs (AMD EPYC)."]}